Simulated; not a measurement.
{"formula": "Ag5Cl2F5", "space_group": "P-1", "property": "relaxed structure and formation energy", "method": {"name": "r²SCAN", "program": "dft", "known_error": "On oxides and halides in our tests, it missed measured formation enthalpies by 0.07 eV per atom and volumes by 1% on average. Its competing phases and elements may have used any of our builds. Put on one zero, their energies agreed within 0.13 meV per atom in nine of ten, but about one magnetic run in fifty ended in another state."}, "notes": ["The hull is built from a list of measured and predicted phases of these elements, in the same method. Most of those were relaxed by a learned potential and then loosely by DFT, which in a few left the potential's cell as it was.", "In our tests the cohesive energies of 22 transition metals missed by 0.4 eV per atom on average, and a compound carries its elements' errors in proportion.", "A label such as Ag1 counts that element's sites, in the structure's order.", "The formation energy is relative to fcc Ag, Cl₂ molecules and F₂ molecules.", "Our list of phases has no other structure of this formula, so none was compared.", "Without a U, r²SCAN can turn an insulating oxide or halide with moments into a metal.", "r²SCAN can give a metal moments that are too large, or that the real one lacks, and can choose the wrong order."], "caution": "Some of these results are doubtful; see the notes after them.", "structure": {"cell": {"a": 3.543, "b": 5.727, "c": 10.461, "alpha": 75.36, "beta": 76.53, "gamma": 81.63}, "sites": [["Ag", "1a", 0, 0, 0], ["Ag", "2i", 0.1571, 0.4524, 0.1808], ["Ag", "2i", 0.3074, 0.2324, 0.5654], ["Cl", "2i", 0.2642, 0.9145, 0.7774], ["F", "1b", 0, 0, 0.5], ["F", "2i", 0.3436, 0.3086, 0.9417], ["F", "2i", 0.3555, 0.5257, 0.3746]], "relaxed_in": "r²SCAN", "before_relaxation": {"source": "a calculated one from the Alexandria database", "space_group": "P-1", "cell": {"a": 3.641, "b": 5.894, "c": 10.651, "alpha": 74.17, "beta": 80.6, "gamma": 84.31}, "sites": [["Ag", "1a", 0, 0, 0], ["Ag", "2i", 0.2131, 0.4266, 0.1752], ["Ag", "2i", 0.3044, 0.2307, 0.5685], ["Cl", "2i", 0.2272, 0.9207, 0.7809], ["F", "1b", 0, 0, 0.5], ["F", "2i", 0.316, 0.3264, 0.9338], ["F", "2i", 0.3455, 0.5236, 0.3793]]}}, "values": {"formation_energy_eV_per_atom": -1.059, "energy_above_hull_meV_per_atom": 15, "cohesive_energy_eV_per_atom": 2.84, "band_gap_eV": 0.0, "states_at_fermi_level_per_eV_per_atom": 0.17, "unenhanced_sommerfeld_coefficient_mJ_per_K2_per_mol_of_atoms": 0.4, "density_g_per_cm3": 5.89, "volume_Å3_per_atom": 16.57, "magnetic_order": "ferrimagnetic", "kind_of_order_is_decided_in_this_method": false, "net_moment_μB_per_formula_unit": 0.03, "dimensions_of_bonding": 3, "is_polar": false, "nearest_neighbours_Å": {"Ag–F": 2.16, "Ag–Cl": 2.44}, "neighbours": {"Ag1": "4 F (2 at 2.17 and 2 at 2.80 Å, the nearest two 180° apart) and 2 Cl at 2.44 Å", "Ag2": "4 F at 2.33 to 2.74 Å and 2 Cl at 2.64 and 2.74 Å [1 more F at 3.12 Å]", "Ag3": "5 F (3 at 2.16 to 2.25 and 2 at 2.58 to 2.64 Å) and 1 Cl at 2.48 Å [AgF₅Cl octahedron, uneven bonds, angles 82 to 98°]", "Cl": "4 Ag at 2.44 to 2.74 Å", "F1": "4 Ag (2 at 2.16 and 2 at 2.64 Å, the nearest two 180° apart)", "F2": "5 Ag at 2.17 to 2.80 Å", "F3": "4 Ag at 2.24 to 2.58 Å"}, "shortest_distances_of_other_pairs_Å": {"Ag–Ag": 3.27}, "lowest_mixture_of_other_formulas": [{"formula": "AgF2", "space_group": "Pbca", "share_of_atoms": 0.375, "formation_energy_eV_per_atom": -1.328, "structure_is_from": "the Materials Project"}, {"formula": "AgCl", "space_group": "Fm-3m", "share_of_atoms": 0.333, "formation_energy_eV_per_atom": -0.642, "structure_is_from": "the Materials Project"}, {"formula": "Ag3F4", "space_group": "I-42d", "share_of_atoms": 0.292, "formation_energy_eV_per_atom": -1.241, "structure_is_by_analogy": true}], "energy_above_that_mixture_meV_per_atom": 15}, "notes_on_the_results": {"notes": ["DFT reaches this structure both by itself and after a learned potential has taken the relaxation's first steps. No distortion of lower symmetry was looked for, except any that an order of spins or orbitals brings, so the crystal may be unstable against one.", "The states at the Fermi level are averaged over about 0.1 eV. Its bands overlap so little that this average may be what gives it most of them, so they and the Sommerfeld coefficient are only rough.", "Another order lies about as low in the rougher runs, and the net moment is small, so the kind of order isn't decided.", "Through its 2 Cl and 4 F, Ag1 shares edges with 8 Ag, and corners with 6 Ag (Ag–Cl/F–Ag 123 to 162°). Through its 2 Cl and 4 F, Ag2 shares edges with 7 Ag, and corners with 7 Ag (Ag–F/Cl–Ag 90 to 162°). Through its 1 Cl and 5 F, Ag3 shares edges with 5 Ag, and corners with 8 Ag (Ag–F/Cl–Ag 90 to 180°).", "It has no gap, as the valence and conduction bands overlap, by at least 0.04 eV."]}, "run_times": {"relaxation_and_ground_state": ["The learned potential PET-MAD, first guess at the structure, which DFT may not use (12 atoms): 14 s on 4 vCPUs (AMD EPYC).", "r²SCAN single point, 3 runs (12 atoms): from 26 s (120 k-points, light settings) to 41 s (48 k-points, spin-polarised) on 4 vCPUs (Intel Xeon), summing to 94 s.", "r²SCAN single point, 29 runs (spin-polarised): from 9 s (12 atoms, 120 k-points, light settings) to 75 s (12 atoms, 560 k-points) on 16 vCPUs, summing to 14 min.", "r²SCAN relaxation, 5 runs (spin-polarised): from 21 s (12 atoms, 96 k-points, 2 steps) to 92 s (24 atoms, 120 k-points, 8 steps) on 16 vCPUs (Intel Xeon), summing to 4.8 min.", "r²SCAN single point with band energies, 4 runs (12 atoms, 560 k-points, spin-polarised): from 67 s (bands at 15 k-points) to 92 s (bands at 339 k-points) on 16 vCPUs (Intel Xeon), summing to 5.1 min.", "Together these used 6.4 vCPU-hours."]}}